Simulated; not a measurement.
{"formula": "Cu2(CH4N2S)(CN)2", "space_group": "P2_1", "property": "lattice thermal conductivity", "of": {"temperature_K": 300}, "method": {"name": "the phonons' Boltzmann equation with three-phonon, four-phonon and isotope scattering, and wave-like tunnelling between branches, on forces from r²SCAN", "program": "The DFT code, phono3py 4.13 and FourPhonon 1.3, with our own scripts for the force constants", "known_error": "In our tests near 300 K, some in PBEsol, crystals that were too anharmonic for this method or had imaginary modes came out at 0.3 to 4 times the measured value."}, "notes": ["An element's sites are numbered in the order in which the structure lists them.", "Wavevectors q are in the reciprocal axes of the conventional cell.", "The remaining notes are on the crystal's structure and ground state.", "r²SCAN puts Cu's and Ag's filled d levels too high, so such a compound's gap is typically 0.6 to 1.1 eV too narrow, and can close."], "caution": "Some of these results are doubtful; see the notes after them.", "structure": {"cell": {"a": 3.67, "b": 12.98, "c": 7.132, "beta": 94.8}, "sites": [["Cu", "2a", 0.2018, 0, 0.1515], ["Cu", "2a", 0.0092, 0.8322, 0.5558], ["C", "2a", -0.0733, 0.6985, 0.6398], ["C", "2a", 0.1103, 0.9679, 0.9], ["C", "2a", 0.5338, 0.2594, 0.7984], ["N", "2a", -0.1293, 0.6188, 0.708], ["N", "2a", 0.0442, 0.9357, 0.7479], ["N", "2a", 0.4013, 0.2685, 0.9642], ["N", "2a", 0.3768, 0.668, 0.2648], ["H", "2a", 0.346, 0.3388, 0.0149], ["H", "2a", 0.2813, 0.6624, 0.3933], ["H", "2a", 0.3703, 0.2073, 0.0495], ["H", "2a", 0.4255, 0.6021, 0.1952], ["S", "2a", 0.5765, 0.3687, 0.6582]], "relaxed_in": "r²SCAN", "starting_structure": "a measured one from the Crystallography Open Database"}, "values": {"conductivity_W_per_m_K": null}, "ground_state": {"method": "r²SCAN", "program": "dft", "energy_above_hull_meV_per_atom": 170, "magnetic_order": "none"}, "notes_on_the_results": {"notes": ["The conductivity isn't settled, since the calculation gives its phonons a mean width of 39.1% of their frequencies, counting none as over 100%, which is too wide for the method, whose limit is 8%. That width may be the method's error, since the crystal has stiff bonds, with phonons up to 3611 cm⁻¹, and where such bonds swing, as in a molecular ion, this method can overstate four-phonon scattering. Without four-phonon scattering, whose calculated rates are unsure once they are so high, the mean width would be 4.3%. The fitted force constants give no imaginary phonon.", "The solution itself came to 1.35 W/(m K), as a mean over directions. That and the figures below may be far off, and count as no values. In our tests, crystals that were too anharmonic mostly came out at 0.4 to 0.9 times their measured conductivities, but CuI at 4 times. The force constants were fitted to the forces in 142 randomly displaced supercells, with Born charges found by perturbation theory with r²SCAN.", "By direction, the solution came to 0.51 W/(m K) along a, 1.86 along b and 1.75 along c, and its principal values are 0.36, 1.83 and 1.86. The lowest lies 14° from the normal to b and c.", "The heat capacity is 2.03 MJ/(m³ K). In displacements as large as classical thermal motion's, the cubic forces are 18% of the harmonic ones. The strongest bonds set that figure, which says little of a loosely held atom. Over all the modes, most of which carry little heat, the phonons' widths are on average 39.1% of their frequencies, and would be 4.3% without four-phonon scattering. Four-phonon collisions make 54% of the scattering of those that carry the heat.", "Half of the heat is carried by phonons below 27 cm⁻¹, and nine tenths below 155, in a spectrum that reaches 3611 and whose widest gap runs from 2145 to 3467. Half is carried by free paths of over 3.8 nm, in modes that hold 0.47% of the heat capacity. Half is carried by phonons that are faster than 1.7 km/s, and half by those that live longer than 2.1 ps. These medians follow whichever modes still carry the heat, so more scattering can raise them. Those figures are of the mean over directions. In the worst one, half of the heat is carried by modes that hold 0.33% of the heat capacity, and the carriers' velocities have a median component that way of 1.2 km/s, and their lifetimes a median of 2.1 ps. In the best, those are 0.26%, 1.2 km/s and 1.9 ps.", "By frequency, in steps of 20 cm⁻¹ from zero, the shares of the heat are 19, 49, 7, 8, 2, 2, 2, 2, 3 and 2%, with 4% above 200. By branch, counted from the lowest at each wavevector, the first 6 carry 25, 29, 15, 2, 3 and 2%, and the other 78 together 24%.", "These are the 8 modes with the largest shares of the heat on this mesh of 231 wavevectors, each with its number of equivalent wavevectors, its frequency, speed and lifetime, and their joint share: branch 3 at q = (0, 1/3, 0), ×2, 22 cm⁻¹, 2.3 km/s, 9.8 ps, 8.0%; branch 2 at q = (1/11, 1/3, 0), ×4, 26 cm⁻¹, 2.0 km/s, 4.6 ps, 4.5%; branch 1 at q = (1/11, 0, 0), ×2, 13 cm⁻¹, 1.7 km/s, 10 ps, 4.3%; branch 2 at q = (0, 0, 1/7), ×2, 17 cm⁻¹, 2.4 km/s, 5.9 ps, 3.5%; branch 2 at q = (1/11, 0, 0), ×2, 15 cm⁻¹, 1.7 km/s, 8.4 ps, 3.5%; branch 2 at q = (1/11, 0, 1/7), ×2, 22 cm⁻¹, 1.9 km/s, 7.8 ps, 3.0%; branch 2 at q = (1/11, 0, −1/7), ×2, 23 cm⁻¹, 2.3 km/s, 4.7 ps, 2.8%; branch 1 at q = (1/11, 0, −1/7), ×2, 19 cm⁻¹, 1.9 km/s, 5.9 ps, 2.5%. The modes nearest Γ also stand for the longer waves that the mesh misses, so their shares, and those of the lowest frequencies, depend on the mesh. The four-phonon rates are sampled at random, so the lifetime and share of a mode that is scattered mostly that way can be far off.", "It would be 24% higher without four-phonon scattering, the same with one isotope of each element, and the same by relaxation times, which treat every collision as resisting the flow. Tunnelling between modes gives 89% of it, or 1.2 W/(m K), which is left out of the shares of the heat above. Our own correction for the longest sound waves, which phono3py's mesh samples poorly, gives 2% of the conductivity. In grains of 100 nm, whose walls scatter every phonon, it is 1.34 W/(m K), or 99% as much. That includes 1.2 W/(m K) of tunnelling, which was calculated again with the walls' scattering added to the modes' widths. Of the heat in those grains, tunnelling aside, half is carried below 29 cm⁻¹ and nine tenths below 161, and the lowest three branches carry 67%. With tunnelling, the conductivity within such a grain is 0.50 W/(m K) along a, 1.85 along b and 1.74 along c. Tunnelling isn't calculated again for the mean values without four-phonon scattering and with one isotope of each element, but is held at 1.2 W/(m K).", "By the fitted force constants, the lowest optical mode at Γ is 28 cm⁻¹, moving the atoms mostly along a, with 59% of its kinetic energy on Cu (51% on Cu2), 17% on N, 11% on S and 11% on C; and the lowest mode of the waves that double the cell, at q = (0, 1/2, 0), is 18 cm⁻¹, moving the atoms mostly along a, with 52% of its kinetic energy on Cu (32% on Cu2 and 19% on Cu1), 21% on N, 13% on C and 13% on S. Under 40 cm⁻¹ the fit can be off by tens of cm⁻¹, and can hide a weak instability. A mode can be low because its atoms are heavy, so these shares needn't show which atom is held most loosely.", "At 300 K its phonons are strongly damped. Heat then also shifts their frequencies, which is left out, and can change the value by a third or more. The widths and the four-phonon share may be too high, and the conductivity too low, since the crystal has stiff bonds, with phonons up to 3611 cm⁻¹, and where such bonds swing, as in a molecular ion, this method can overstate four-phonon scattering. Hydrogen's zero-point motion is large, and its effect on the force constants is left out. In our test, r²SCAN gave LiH 1.5 times its measured conductivity, and NaH 3 times a pressed pellet's.", "In its harmonic spectrum, by frozen waves, a mode at Γ or on the zone's boundary is too soft, beside the calculation's noise, to be sure of its frequency or that it's real.", "The remaining notes are on the crystal's structure and ground state.", "The crystal's relaxation moved far from the starting structure."]}, "run_times": {"this_property": ["Drawing of randomly displaced supercells: 4 s on 4 vCPUs (AMD EPYC).", "r²SCAN single point, 146 runs: from 5 s (84 atoms, 4 k-points) to 25 s (140 atoms, 2 k-points) on 16 vCPUs, summing to 29 min.", "r²SCAN DFPT permittivity and Born charges with their ground state (28 atoms, 56 k-points, further k-points of its own for the field's response): 30 s on 16 vCPUs (AMD EPYC).", "phono3py and FourPhonon, phonon Boltzmann transport with three-phonon scattering and randomly sampled four-phonon processes, after a fit of force constants to given forces (28 atoms, 231 three-phonon q-points): 18 min on 32 vCPUs (AMD EPYC).", "Together these used 18 vCPU-hours."]}}